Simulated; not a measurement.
{"formula": "Co3NiSi8", "space_group": "Pm-3m", "property": "lattice thermal conductivity", "of": {"temperature_K": 300}, "method": {"name": "the phonons' Boltzmann equation with three-phonon, four-phonon and isotope scattering but none by electrons, and wave-like tunnelling between branches, on forces from r²SCAN", "program": "The DFT code, phono3py 4.13 and FourPhonon 1.3, with our own scripts for the force constants", "known_error": "In our test on six metals, against the lattice's part in published calculations that have the electrons' scattering, three came within 15% and three were about 2 to 4 times too high, and four carbides and nitrides that we checked for their high values were 4 to 9 times too high."}, "notes": ["The conductivity is the ordered model's. Scattering by disorder is left out, so the disordered alloy's may be several times lower, above all where it mixes unlike masses.", "The conductivity is a mean over directions, for the perfect lattice as it is at 0 K, whether or not that survives to this temperature.", "The force constants were fitted to the forces in 48 randomly displaced supercells, without the long-range forces of Born charges, which need a gap.", "In r²SCAN the crystal has no gap, or one of under 0.1 eV. Heat that electrons carry, which is most of a good metal's, is left out, and so is their scattering of phonons. In our test, InAs, InSb and black phosphorus, whose calculated gaps are under 0.1 eV, came within 13% of their measured conductivities. Cu, TiC and θ-TaN came within 15% of the lattice's part in published calculations that have that scattering, but W was 4 times as high. Al was about 2 to 3.5 times as high as published even without it. TiN, HfN, TaC and NbC, which were checked for their high values, were 4 to 9 times as high as published lattice parts.", "The strongest bonds set the cubic forces' share, which says little of a loosely held atom.", "The carriers' medians are weighted by the heat that each mode carries, and that of the free path needn't be the product of the other two. These medians follow whichever modes still carry the heat, so more scattering can raise them.", "Branches are counted from the lowest at each wavevector.", "The phonons' mesh has 729 wavevectors, and a listed mode's share of the heat is that of all its equivalent wavevectors together. The modes nearest Γ also stand for the longer waves that the mesh misses, so their shares, and those of the lowest frequencies, depend on the mesh.", "Tunnelling between branches is in the conductivity, and is left out of the shares of the heat and of the medians. Tunnelling isn't calculated again for any figure in grains, with one isotope or without four-phonon scattering.", "The grains' walls are taken to scatter every phonon.", "The heat capacity and the diffusivity too are the vibrations' alone.", "The supercells' electrons are smeared by 0.2 eV, which weakens any anomaly that comes from the Fermi surface.", "Wavevectors q are in the reciprocal axes of the conventional cell."], "values": {"conductivity_W_per_m_K": 30, "isotopically_pure_conductivity_W_per_m_K": 31, "conductivity_in_100_nm_grains_W_per_m_K": 19, "lattice_thermal_diffusivity_mm2_per_s": 11, "isochoric_heat_capacity_MJ_per_m3_K": 2.76, "heat_carriers": {"median_free_path_nm": 34, "median_speed_km_per_s": 4.1, "median_lifetime_ps": 7.6, "percent_of_heat_capacity_that_carries_half_the_heat": 3.1}, "frequency_below_which_heat_is_carried_cm-1": {"50%": 131, "90%": 290}, "percent_of_heat_by_frequency_cm-1": {"0 to 50": 12, "50 to 100": 26, "100 to 150": 21, "150 to 200": 19, "200 to 250": 7, "250 to 300": 7, "300 to 350": 6, "over 350": 2}, "percent_of_heat_by_branch": {"1": 16, "2": 19, "3": 26, "4": 6, "5": 4, "6": 3, "7 to 36": 27}, "modes_that_carry_the_most_heat": [{"branch": 3, "at": "q = (1/9, 1/9, 0)", "equivalent_wavevectors": 12, "frequency_cm-1": 77, "speed_km_per_s": 7.6, "lifetime_ps": 36, "percent_of_heat": 5.0}, {"branch": 3, "at": "q = (1/9, 0, 0)", "equivalent_wavevectors": 6, "frequency_cm-1": 50, "speed_km_per_s": 7.1, "lifetime_ps": 67, "percent_of_heat": 4.8}, {"branch": 2, "at": "q = (1/9, 0, 0)", "equivalent_wavevectors": 6, "frequency_cm-1": 33, "speed_km_per_s": 4.7, "lifetime_ps": 97, "percent_of_heat": 3.0}, {"branch": 1, "at": "q = (1/9, 0, 0)", "equivalent_wavevectors": 6, "frequency_cm-1": 33, "speed_km_per_s": 4.7, "lifetime_ps": 97, "percent_of_heat": 3.0}, {"branch": 2, "at": "q = (1/9, 1/9, 0)", "equivalent_wavevectors": 12, "frequency_cm-1": 47, "speed_km_per_s": 4.7, "lifetime_ps": 56, "percent_of_heat": 2.9}, {"branch": 3, "at": "q = (2/9, 1/9, 0)", "equivalent_wavevectors": 24, "frequency_cm-1": 116, "speed_km_per_s": 7.0, "lifetime_ps": 14, "percent_of_heat": 2.5}, {"branch": 3, "at": "q = (2/9, 1/9, 1/9)", "equivalent_wavevectors": 24, "frequency_cm-1": 131, "speed_km_per_s": 7.2, "lifetime_ps": 14, "percent_of_heat": 2.5}, {"branch": 3, "at": "q = (1/9, 1/9, 1/9)", "equivalent_wavevectors": 8, "frequency_cm-1": 97, "speed_km_per_s": 7.7, "lifetime_ps": 21, "percent_of_heat": 1.8}], "heat_capacity_weighted_anharmonic_linewidth_percent_of_frequency": 0.51, "cubic_forces_at_classical_thermal_displacements_percent_of_harmonic": 15, "four_phonon_percent_of_heat_carrying_phonons_scattering": 4, "tunnelling_percent_of_conductivity": 2}, "structure": {"cell": {"a": 5.324}, "sites": [["Co", "3c", 0, 0.5, 0.5], ["Ni", "1a", 0, 0, 0], ["Si", "8g", 0.2521, 0.2521, 0.2521]], "relaxed_in": "r²SCAN", "starting_structure": "an ordered model of a disordered alloy, made by putting other elements into a structure from the Materials Project or the Crystallography Open Database and relaxing it with the learned potential PET-OMat"}, "ground_state": {"method": "r²SCAN", "program": "dft", "energy_above_hull_meV_per_atom": 0, "magnetic_order": "none"}, "notes_on_the_results": {"notes": ["The conductivity would be 5% higher without four-phonon scattering, and 5% lower in the relaxation-time approximation.", "Our own correction for the longest sound waves, which phono3py's mesh samples poorly, gives 9% of the conductivity.", "A separate calculation of its harmonic spectrum, by frozen waves, found no imaginary mode at its own wavevectors."]}, "run_times": {"this_property": ["Drawing of randomly displaced supercells: 1 s on 4 vCPUs (AMD EPYC).", "r²SCAN single point, 52 runs: from 12 s (36 atoms, 40 k-points) to 49 s (60 atoms, 60 k-points) on 16 vCPUs (AMD EPYC), summing to 22 min.", "phono3py and FourPhonon, phonon Boltzmann transport with three-phonon scattering and randomly sampled four-phonon processes, after a fit of force constants to given forces (12 atoms, 729 three-phonon q-points): 63 s on 16 vCPUs (AMD EPYC).", "Together these used 6.2 vCPU-hours."]}}